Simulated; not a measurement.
{"film": "W", "face": "W(110)", "precursor": "WF6", "co_reactants": ["CH3CH(CH3)OH"], "about": "A calculated cycle of thermal atomic layer deposition (ALD), in growth on one face of the film itself, so it says nothing of nucleation on another material. Its values are calculated, and use a measurement only where they say so. The precursor and the process may never have been tried, and volatility wasn't calculated. * marks an adsorbed species, (g) a gas and (s) a solid. Formulas show which atoms are joined, and no multiple bonds.", "caveat": "In rev-vdW-DF2's tests of this slab with Cl, CO and an adatom, a finer k-mesh than the energies' moved an energy of adsorption by up to 0.04 eV (2.1%), a wider cell (where the site was the same) by 0.010 eV (0.5%), and more held layers by 0.02 eV (0.8%), where the percentages are of those energies' mean size.", "series": ["Thermal ALD on W(110) with CH3CH(CH3)OH, in which the metal's precursor changes", "Thermal ALD on W(110) from WF6, in which the co-reactant changes", "Thermal ALD from WF6 and CH3CH(CH3)OH, in which the film or its face changes"], "conditions": "WF6 at 10 Pa for 2 s, then CH3CH(CH3)OH at 100 Pa for 10 s, each followed by 5 s in vacuum.", "method": {"slab": "The slab was cut from the crystal at rev-vdW-DF2's lattice (a = 3.172 Å), and is 6.7 Å thick, with its lowest 50% of atoms held.", "dft": "Plane-wave PAW DFT in our DFT code. Each adsorbed fragment and each step was calculated alone on a slab about 11 to 14 Å wide. Learned potentials proposed poses and paths, and rev-vdW-DF2 gave the structures and the adsorbates' harmonic vibrations. r²SCAN+rVV10, optB88-vdW and RPBE are single points on those. optB88-vdW is close kin to rev-vdW-DF2, so their agreement shows little. RPBE has no dispersion, and can leave a molecule unbound on those structures, which acts as a false barrier to its landing, so its kinetics means little for bulky precursors.", "network": "The steps were listed by rule: the loss of each ligand, the scissions of small fragments, chosen transfers of H and of ligands, and the ways to volatile products. A step outside that list may be faster. A metal complex or silane that any of our cycles doses is taken only in the pose in which it lands, even where a step makes it on the face. Some have a form that is lower by 0.2 to about 2 eV, so such a step can be far too slow. A larger ligand breaks down only by the one or two routes that a rough search with the learned potential PET-MAD found easiest, and takes H in one order. That choice matters: for one Ru precursor, adding other cycles' carbon fragments cut the growth 7 to 600 times, and the precursor's own deposition thousands of times.", "rates": "Harmonic transition-state theory, on the adsorbates' own modes less a saddle's lowest, with those under 50 cm⁻¹ raised to that, and ideal gases with their full entropy. There's no tunnelling, and equivalent paths count once. Diffusion and a molecule's landing in its adsorbed state are assumed to have no barrier. An atom joins or leaves a solid, with no barrier, as a bare adatom. On a flat face a lone one usually lies well above the solid, so the last ligand may leave more easily at a real step or island. A metal atom can also do so with one of the face's O, as at a kink, and in a further run with one halogen. Either can give etching, which may or may not be real. Where DFT's layers of a compound film's own elements, or of Al or Zn, gather into islands, atoms also pass straight between those and the solids, which can speed etching as well as growth, though a step's values are a lone adatom's. Other atoms first have to leave theirs.", "simulation": "Our own mean-field rate equations, with 15 sites a nm² and nothing fitted to measurements, ran from the clean face for up to 100 cycles. Residues can go on building up for thousands, so even a growth that isn't marked as still changing may later fall, or stop. By-products never return, one with a metal, Si or B but no C or H leaves no faster than its vapour pressure in that functional allows (where it isn't also a reactant, and the calculated solids and 100 Pa of O2 can make it up; RPBE's is often many powers of ten above the others', and can give false etching), and the face keeps its structure. In a cycle, residues stay on top and block the face, and a solid that their chemical potentials favour is only noted. The precursor was also run by itself, on the steps that all its cycles on this face share, and once more with its metal's carbides, nitrides, oxides and phosphides free to grow and one atomic layer of the film within reach. Any carbon of its own can also become graphite, with no barrier, in a third such run, and in no other. In those three its own O, and its N except on a nitride, are crowded as its other fragments are. No other solid has a surface of its own, so the model can miss the growth of an oxide that ends a real window. The cycles ended sooner only where they repeated exactly, or were very slow to integrate. Any others are marked as still changing if their deposit varied by over 5% plus 0.005 atoms a nm² in the last 30, unless they swing. A swing's mean can depend on the time steps. Bare foreign adatoms that are under 1e-20 a site name no solid, unless the face also holds islands of them, or bare carbon chains.", "crowding": "A fragment's binding weakens as in DFT's layers of it, or of one with the same two or more atoms other than H, and steeply beyond the densest, which a small cell can make too sharp for a large ligand. Any other, and NH3, is raised by the layer's spreading pressure times its van der Waals footprint, and if it's volatile by at most its binding. Any attraction in DFT's layers is left out, unless single atoms gather into islands. A gas with a calculated vapour pressure counts as volatile above 1e-4 Pa, a sharp switch that can itself start or stop the growth. Only this cycle's own layers lend their curves, so another cycle on this face may crowd the same fragment differently. A molecule that may lie on top of the layer takes almost no room, so one that evaporates slowly can pile up past a layer. A metal complex's saddle is raised as its reactants are, and any other by the mean of its two sides. There are no hydrogen bonds between unlike species, so NH3 and H2O are hindered too much. In 5678 of our rev-vdW-DF2 calculations of a fragment or a saddle in a layer of another, made after this rule was chosen, the mean rise was 0.52 eV, and 0.80 eV by this rule, whose mean error was 0.50 eV (77% of the rises' mean size). 40% of those layers were of O, CO, Cl or F, and 75% on pure metals. A full layer can jam, since a step's products need their whole size in it, which can give a false lack of growth. Growth can be very sensitive to those sizes: making one residue 7% smaller cut one cycle's a hundredfold, and giving fragments that differ only in H their own sizes, in place of one, moved some onsets by over 200 K, in several functionals alike. The model also assumes that H crowds only H, that bare metal atoms crowd only each other, that a co-reactant's own O, N, halogen, Si, B, Al or Zn species crowd only each other (but for O beside a halide or oxide precursor), and that all the rest crowd each other. In DFT's layers those groups do crowd each other. The assumption stands in for a real layer's defects and for reactions on top of it, so the groups' amounts can add up to more than a real face holds. One further run has a single group. Where a layer was calculated in two cells, and its lone fragment binds more strongly in the wider one than in the narrower, that gain is left out, as is any smaller repulsion."}, "checks_against_measurements": ["This model missed our pass mark against published processes (70% of each outcome right, and temperatures within 50 K, better than guessing their median and 75% in order). So did an earlier version, whose cases guided its changes. It ran at its own doses, on flat faces, and is fitted to no case, but wasn't built blind to any. Growth counted, self-limited or not, at any temperature that the paper tried, unless one foreign solid stayed favoured. The figures are rev-vdW-DF2's. Its new cases are too few for a pass. Of 6 processes that grew the metal, it grew it in 3, but all of those are just old cases with one more dose. In 6 that grew an oxide or a nitride, it grew no metal, but nothing else either. For 7 precursors, its temperatures of decomposition were a mean 219 K from the published ones (42% of the absolute temperature; +162 K with its sign), or 120 K (23%; +40 K) if their carbon can become graphite, against 85 K for guessing their median. Many of the published ones are only upper bounds, and one is disputed. On the old cases, which are no test of the changes, it grew the metal in 19 of the 24 that did (RPBE in 4, and rev-vdW-DF2 in 2 if every adsorbate crowds every other), and wrongly in 3 of the 11 that didn't. It was off by 78 K (16%; +58 K) in 18 lowest reported temperatures of growth, against 47 K for guessing, and by 267 K (50%; +255 K) in 8 of decomposition, or 126 K (24%; +37 K) with graphite, against 86 K. Temperatures outside 50 to 650 °C count as those ends, and without graphite 9 of the 15 precursors didn't decompose below 650 °C. Most of the processes that grew the metal burn the ligands of Ru, Rh or Ir, and none confirms the model's growth from a chloride, or of a silicide or an aluminide.", "The model also missed our pass mark on published processes for Co, Cu, Ni, Pt, W and four nitrides, with no silicide or aluminide among them. They were listed beforehand, but the model was then changed after runs on closely related cycles, and a few weren't calculated. In rev-vdW-DF2 it grew the metal in 13 of 15 that did (7 if every adsorbate crowds every other, and 4 in RPBE), though two of those were only a Cu precursor's own decomposition. The count stayed at 13 until more of nitrogen's steps were added, which made it 14, but that came after these results had been seen, so the gain is no test. It grew the metal in just 2 of 12 more that had been set aside as poorer tests. It grew a conducting nitride in 2 of 10 that did, and only from 450 °C. Of 28 that gave an oxide, another nitride or nothing, it wrongly grew the conductor in 11 (4 with that crowding), and nothing in 14. With O₂ or O₃ as the only co-reactant, all 12 processes of Co, Cu, Ni and W really gave oxides, but it gave the metal in 7. It was off by a mean 122 K (23% of the absolute temperature; +89 K with its sign) in 11 lowest reported temperatures of growth, most of all on the nitrides, against 79 K for guessing their median. In 11 temperatures of decomposition, many only bounds and none on Cu or Ni, it was off by 264 K (51%; +264 K), or 135 K (26%; +84 K) with graphite, against 66 K. Those figures count as 650 °C the 2 that didn't grow below that, and the 7 that didn't decompose (1 with graphite).", "Against the tabulated enthalpies of 26 whole reactions of 12 precursors (halides, carbonyls and RuO₄), for each molecule of precursor, the mean absolute error was 1.57 eV (47% of the mean size) in rev-vdW-DF2, 1.59 (47%) in r²SCAN+rVV10, 1.94 (57%) in optB88-vdW and 1.76 (52%) in RPBE. Every one was too far uphill in every method, so the methods' spread doesn't show this error. VASP repeated three of them in all but RPBE, and was a further 0.05 to 0.36 eV uphill (2% to 13% of the error). In rev-vdW-DF2, 93 differences between them of over 0.3 eV (5.1 on average) were 15% off, and 95% had the right sign. So rev-vdW-DF2 missed our pass mark (0.5 eV and 15%). For 3 that burn two precursors' ligands, the mean absolute error was 5.53 eV (8.9% of the mean size) in rev-vdW-DF2, 4.46 (7.1%) in r²SCAN+rVV10, 5.67 (9.1%) in optB88-vdW and 4.88 (7.8%) in RPBE. So rev-vdW-DF2 missed our pass mark (the same).", "Against 15 barriers of small molecules on Ru, Rh, Ir and NiAl, derived from measurements (three are those of functionals that match molecular beams, one of them RPBE), the mean absolute error was 0.41 eV (46% of the mean size) in rev-vdW-DF2, 0.50 (55%) in r²SCAN+rVV10, 0.35 (39%) in optB88-vdW and 0.16 (18%) in RPBE. On average rev-vdW-DF2 put the 7 from the gas 0.56 eV (77%) too low, the 5 splittings on the surface 0.29 eV (31%) too low and the 3 recombinations 0.28 eV (22%) too high. In rev-vdW-DF2, 29 differences between them of over 0.2 eV (0.87 on average) were 58% off, and 86% had the right sign. So rev-vdW-DF2 missed our pass mark (0.2 eV and 25%, with differences under 50% off and 85% right in sign). RPBE met it. Trends between faces are barely tested. No measured case had a halogen, a precursor or a large ligand, or was on Mo or a silicide.", "Against 9 binding energies of H, O and small molecules on Ru, Rh and Ir, derived from measurements, the mean absolute error was 0.33 eV (29% of the mean size) in rev-vdW-DF2, 0.49 (43%) in r²SCAN+rVV10, 0.33 (29%) in optB88-vdW and 0.29 (25%) in RPBE. In rev-vdW-DF2, all of them were too strong. RPBE's error is mostly that of NH₃ and two alkanes, which it binds too weakly or not at all. In rev-vdW-DF2, 7 differences between them of over 0.2 eV (0.61 on average) were 25% off, and 100% had the right sign. So rev-vdW-DF2 missed our pass mark (0.2 eV and 25%, with differences under 50% off and 85% right in sign). Trends between faces are barely tested. No measured case had a halogen, a precursor or a large ligand, or was on Mo or a compound."], "this_network": {"fragments": 64, "steps": {"with a saddle": 92, "with an estimated top": 4, "dropped, since a fragment of theirs falls apart by itself": 1}, "layers": 11}, "how_steps_are_given": "Each functional's list is the reaction energy and the barrier (electronic, in eV), and log10 of the rate constant per second at 200, 300 and 400 °C. All are for the bare face, and count from reactants that lie apart, so crowding changes them. A rate is the constant times each reactant's coverage, and a landing's is for one site at its dose's pressure. The bonds and the prefactor are rev-vdW-DF2's, and the prefactor goes with the electronic barrier at 300 °C. The lists of fastest steps rank only scissions, chosen transfers and desorption, and not additions or most other reverse steps, which may be faster.", "cycle": {"simulation": "rev-vdW-DF2's at 400 °C", "outcome": "no growth of W, with solid WC favoured", "route": "A closed route for one unit of film, which doesn't run at any useful rate. It's pieced together from the commonest steps in any of that simulation's cycles, with a preference for taking up a co-reactant and for ordinary by-products.", "net": {"reaction": "WF6(g) + 3 CH3CH(CH3)OH(g) → W(s) + 3 CH3C(CH3)O(g) + 6 HF(g)", "electronic energy, and free energy at 200, 300 and 400 °C with each gas at 1 bar, in eV": {"rev-vdW-DF2": [4.96, 0.92, 0.16, -0.6], "r²SCAN+rVV10": [5.5, 1.46, 0.7, -0.06], "optB88-vdW": [5.31, 1.27, 0.51, -0.25], "RPBE": [4.25, 0.21, -0.55, -1.31]}, "agreement": "The functionals disagree on the sign at 300 °C, where they differ by up to 1.25 eV, or 260% of its mean size.", "by_other_methods": {"about": "Enthalpy at 298 K, partly from measurement. The gases and the solid's free atoms are in each method, in Gaussians, with rev-vdW-DF2's vibrations. The atoms condense by their elements' measured enthalpies of sublimation (CRC Handbook, 2000), and a compound forms from its elements in rev-vdW-DF2. It has no spin–orbit coupling, whose lowering of a heavy atom would put deposition further downhill. No rate or simulation uses it. Against the tabulated enthalpies of 12 reductions of gaseous halides and oxides by H₂, the mean absolute error was 0.46 eV (20% of the mean size) in ωB97M-V, 0.55 (23%) in ωB97M(2) and 0.35 (15%) in CCSD(T). So ωB97M-V missed our pass mark (0.5 eV and 15%). On the 26 reactions by which the slabs' methods were checked, the mean absolute error was 0.72 eV (21% of the mean size) in ωB97M-V, 0.85 (25%) in ωB97M(2) and 0.32 (9.4%) in CCSD(T). On the 3 that burn ligands, the mean absolute error was 1.68 eV (2.7% of the mean size) in ωB97M-V, 1.68 (2.7%) in ωB97M(2) and 0.32 (2.1%) in CCSD(T) (on the 1 that gave a value). No scored case had Rh or Ir.", "enthalpy_at_25_°C_eV": {"CCSD(T)": 3.61, "ωB97M-V": 3.62, "ωB97M(2)": 4.04}}}, "doses": [{"dose": "WF6", "sum": "WF6(g) → W(s) + 6 F*", "steps": [{"step": "WF6(g) → WF6*", "rev-vdW-DF2": [-1.14, 0.0, 3.7, 3.6, 3.6], "r²SCAN+rVV10": [-1.62, 0.0, 3.7, 3.6, 3.6], "optB88-vdW": [-1.32, 0.0, 3.7, 3.6, 3.6], "RPBE": [-0.17, 0.0, 2.7, 2.5, 2.5]}, {"step": "WF6* → WF5* + F*", "rev-vdW-DF2": [-1.99, 0.0, 13.0, 13.1, 13.1], "r²SCAN+rVV10": [-2.14, 0.0, 13.0, 13.1, 13.1], "optB88-vdW": [-1.86, 0.0, 13.0, 13.1, 13.1], "RPBE": [-1.49, 0.0, 12.4, 12.1, 12.0], "bonds_at_the_saddle": "W–F 2.18 Å", "log10_prefactor": 13.1}, {"step": "WF5* → WF4* + F*", "rev-vdW-DF2": [-0.54, 0.29, 9.2, 9.8, 10.1], "r²SCAN+rVV10": [-0.55, 0.28, 9.3, 9.9, 10.2], "optB88-vdW": [-0.55, 0.28, 9.3, 9.9, 10.2], "RPBE": [-0.55, 0.35, 8.5, 9.2, 9.6], "bonds_at_the_saddle": "W–F 2.09 Å", "log10_prefactor": 12.3}, {"step": "WF4* → WF3* + F*", "rev-vdW-DF2": [-0.26, 0.67, 5.8, 7.1, 7.9], "r²SCAN+rVV10": [-0.26, 0.74, 5.1, 6.5, 7.4], "optB88-vdW": [-0.24, 0.67, 5.8, 7.1, 7.9], "RPBE": [-0.27, 0.73, 5.3, 6.6, 7.5], "bonds_at_the_saddle": "W–F 2.48 Å", "log10_prefactor": 13.0}, {"step": "WF3* → WF2* + F*", "rev-vdW-DF2": [-0.03, 0.67, 6.2, 7.4, 8.3], "r²SCAN+rVV10": [-0.02, 0.72, 5.6, 6.9, 7.9], "optB88-vdW": [-0.03, 0.66, 6.3, 7.5, 8.4], "RPBE": [0.12, 0.59, 7.0, 8.1, 8.8], "bonds_at_the_saddle": "W–F 2.92 Å", "log10_prefactor": 13.3}, {"step": "WF2* → WF* + F*", "rev-vdW-DF2": [0.23, 0.71, 5.9, 7.2, 8.1], "r²SCAN+rVV10": [0.23, 0.79, 5.0, 6.5, 7.5], "optB88-vdW": [0.23, 0.71, 5.9, 7.2, 8.2], "RPBE": [0.08, 0.51, 8.1, 9.0, 9.7], "bonds_at_the_saddle": "W–F 2.59 Å", "log10_prefactor": 13.5}, {"step": "WF* → W* + F*", "rev-vdW-DF2": [0.62, 0.96, 2.4, 4.1, 5.4], "r²SCAN+rVV10": [0.65, 1.06, 1.3, 3.2, 4.6], "optB88-vdW": [0.61, 0.93, 2.6, 4.4, 5.6], "RPBE": [0.86, 1.13, 0.5, 2.6, 4.1], "bonds_at_the_saddle": "W–F 3.23 Å", "log10_prefactor": 12.5}, {"step": "W* → W(s)", "reaction_energy_eV": {"rev-vdW-DF2": -1.3, "r²SCAN+rVV10": -1.36, "optB88-vdW": -1.22, "RPBE": -1.2}}]}, {"dose": "CH3CH(CH3)OH", "sum": "3 CH3CH(CH3)OH(g) + 6 F* → 3 CH3C(CH3)O(g) + 6 HF(g)", "steps": [{"step": "CH3CH(CH3)OH(g) → CH3CH(CH3)OH*", "times": "3", "rev-vdW-DF2": [-1.04, 0.0, 5.0, 5.0, 4.9], "r²SCAN+rVV10": [-1.21, 0.0, 5.0, 5.0, 4.9], "optB88-vdW": [-1.09, 0.0, 5.0, 5.0, 4.9], "RPBE": [-0.25, 0.0, 3.5, 3.3, 3.1]}, {"step": "CH3CH(CH3)OH* → CH3CH(CH3)O* + H*", "times": "3", "rev-vdW-DF2": [-1.53, 0.29, 11.2, 11.5, 11.6], "r²SCAN+rVV10": [-1.74, 0.27, 11.4, 11.6, 11.8], "optB88-vdW": [-1.51, 0.33, 10.7, 11.1, 11.3], "RPBE": [-1.19, 0.45, 9.4, 10.0, 10.4], "bonds_at_the_saddle": "O–H 1.20 Å", "log10_prefactor": 14.0}, {"step": "CH3CH(CH3)O* → CH3C(CH3)O* + H*", "times": "3", "rev-vdW-DF2": [-0.12, 0.83, 5.5, 6.8, 7.7], "r²SCAN+rVV10": [-0.24, 0.82, 5.6, 6.9, 7.8], "optB88-vdW": [-0.04, 0.94, 4.4, 5.8, 6.9], "RPBE": [0.04, 0.98, 3.9, 5.5, 6.6], "bonds_at_the_saddle": "C–H 1.56 Å", "log10_prefactor": 14.1}, {"step": "CH3C(CH3)O* → CH3C(CH3)O(g)", "times": "3", "rev-vdW-DF2": [1.96, 1.96, -2.2, 1.3, 3.8], "r²SCAN+rVV10": [2.25, 2.25, -5.3, -1.2, 1.6], "optB88-vdW": [1.97, 1.97, -2.3, 1.3, 3.8], "RPBE": [0.73, 0.73, 10.9, 12.1, 13.0], "log10_prefactor": 18.6}, {"step": "F* + H* → HF*", "times": "6", "rev-vdW-DF2": [1.61, 1.69, -4.2, -1.1, 1.1], "r²SCAN+rVV10": [1.81, 1.89, -6.3, -2.8, -0.4], "optB88-vdW": [1.64, 1.74, -4.6, -1.5, 0.8], "RPBE": [1.44, 1.58, -3.0, -0.1, 2.0], "bonds_at_the_saddle": "F–H 1.15 Å", "log10_prefactor": 13.8}, {"step": "HF* → HF(g)", "times": "6", "rev-vdW-DF2": [0.31, 0.31, 11.0, 11.5, 11.8], "r²SCAN+rVV10": [0.41, 0.41, 9.9, 10.6, 11.1], "optB88-vdW": [0.31, 0.31, 11.0, 11.5, 11.8], "RPBE": [0.04, 0.04, 13.0, 13.1, 13.1], "log10_prefactor": 14.2}]}]}, "competing_reactions": {"fastest_steps_of_each_reactant_and_ligand": {"WF6*": [{"step": "WF6* → WF5* + F*", "values": "as above"}, {"step": "WF6* + H* → WF5* + HF*", "note": "Its top isn't a converged saddle, but is held where a learned potential's was. In DFT further bonds parted beyond its top.", "rev-vdW-DF2": [-0.37, 4.4, 5.8, 6.9], "r²SCAN+rVV10": [-0.33, 0.83, 3.8, 5.4, 6.5], "optB88-vdW": [-0.22, 4.4, 5.9, 6.9], "RPBE": [-0.05, 0.65, 5.7, 6.9, 7.8], "log10_prefactor": 12.6}, {"step": "WF6* → WF6(g)", "rev-vdW-DF2": [1.14, 1.14, 3.7, 5.6, 7.0], "r²SCAN+rVV10": [1.62, 1.62, -1.5, 1.4, 3.4], "optB88-vdW": [1.32, 1.32, 1.8, 4.1, 5.7], "RPBE": [0.17, 0.17, 13.0, 13.1, 13.1], "log10_prefactor": 15.7}], "CH3CH(CH3)OH*": [{"step": "CH3CH(CH3)OH* → CH3CH(CH3)O* + H*", "values": "as above"}, {"step": "CH3CH(CH3)OH* → CH3CH(CH3)OH(g)", "rev-vdW-DF2": [1.04, 1.04, 6.1, 7.8, 9.0], "r²SCAN+rVV10": [1.21, 1.21, 4.3, 6.3, 7.8], "optB88-vdW": [1.09, 1.09, 5.5, 7.4, 8.7], "RPBE": [0.25, 0.25, 13.0, 13.1, 13.1], "log10_prefactor": 17.0}, {"step": "CH3CH(CH3)OH* → CH3CH(CH2)OH* + H*", "rev-vdW-DF2": [-0.56, 0.68, 6.2, 7.2, 7.9], "r²SCAN+rVV10": [-0.76, 0.65, 6.4, 7.4, 8.1], "optB88-vdW": [-0.45, 5.2, 6.4, 7.2], "RPBE": [-0.25, 0.9, 3.8, 5.2, 6.2], "bonds_at_the_saddle": "C–H 1.46 Å", "log10_prefactor": 13.1}]}, "the_precursor_alone": {"about": "One dose and purge of the precursor on the clean face at 400 °C, in rev-vdW-DF2's simulation.", "gases_given_off_less_taken_up_per_nm2": {"WF6(g)": -2.4, "WF5(g)": 0.21}, "left_on_each_nm2": {"F*": 13}, "doubt": "For its gases to leave at 400 °C, the model's crowding has to weaken their binding: WF5's by at least 1.1 eV. On a real face they may stay, or react in another way.", "one_of_its_routes": "WF6(g) → W(s) + 6 F*", "steps": [{"step": "WF6(g) → WF6*", "values": "as above"}, {"step": "WF6* → WF5* + F*", "values": "as above"}, {"step": "WF5* → WF4* + F*", "values": "as above"}, {"step": "WF4* → WF3* + F*", "values": "as above"}, {"step": "WF3* → WF2* + F*", "values": "as above"}, {"step": "WF2* → WF* + F*", "values": "as above"}, {"step": "WF* → W* + F*", "values": "as above"}, {"step": "W* → W(s)", "values": "as above"}]}, "by_thermodynamics": {"about": "Each reactant's most favourable overall reaction by itself or with the film, whatever its rate, among the calculated solids and this network's gases, by rev-vdW-DF2's free energy at 300 °C.", "WF6": "none", "CH3CH(CH3)OH": {"reaction": "3.362 W(s) + CH3CH(CH3)OH(g) → 0.02128 W17O47(s) + 3 WC(s) + 4 H2(g)", "electronic energy, and free energy at 200, 300 and 400 °C with each gas at 1 bar, in eV": {"rev-vdW-DF2": [-1.14, -3.4, -3.68, -3.97], "r²SCAN+rVV10": [-0.8, -3.05, -3.33, -3.62], "optB88-vdW": [-1.2, -3.46, -3.74, -4.03], "RPBE": [0.18, -2.07, -2.36, -2.65]}, "agreement": "The functionals agree on the sign at 300 °C, where they differ by up to 1.38 eV, or 42% of its mean size."}}, "decomposition_in_the_gas": {"method": "Single points in Gaussian bases in our DFT code, on PBE0-D3(BJ) structures, for the single steps that a search with the learned potential OrbMol-v2 found likeliest. Saddles have transition-state theory's rates, and bonds that break without one a ceiling, from rejoining at every collision. The rates are for 10 Pa of the vapour in 100 Pa of N2, and are forward ones alone, so less is lost where the products rejoin. Surfaces, chains and routes of several steps aren't counted, and can be far faster. Against 5 measured rates of silanes' and aluminium alkyls' eliminations at high pressure, the rates were off by a mean factor of 18.1 in ωB97M-V, 19.8 in PBE0-D3(BJ) and 86.0 in r²SCAN-D4. As free-energy barriers, in ωB97M-V, 8 differences between them of over 0.2 eV (0.68 on average) were 29% off, and 100% had the right sign. So ωB97M-V missed our pass mark (tenfold, with differences under 50% off and 85% right in sign). No transition metal's rate was checked, nor the slowing at low pressure. These rates aren't in the simulation.", "WF6": {"fastest_at_400_°C": "WF6 → WF5 + F", "log10 of a ceiling on the calculated channels' forward rate per second at 200, 300 and 400 °C": {"ωB97M-V": [-33.5, -24.4, -18.0], "PBE0-D3(BJ)": [-33.9, -24.7, -18.2], "r²SCAN-D4": [-38.8, -28.7, -21.6], "ωB97M(2)": [-34.9, -25.5, -18.9], "CCSD(T)": [-35.2, -25.7, -19.1]}}, "CH3CH(CH3)OH": {"fastest_at_400_°C": "CH3CH(CH3)OH → CH3CHCH2 + H2O", "log10 of the calculated channels' forward rate per second at 200, 300 and 400 °C": {"ωB97M-V": [-16.1, -10.9, -7.3], "PBE0-D3(BJ)": [-15.7, -10.5, -6.9], "r²SCAN-D4": [-14.0, -9.2, -5.6], "ωB97M(2)": [-16.6, -11.3, -7.6], "CCSD(T)": [-16.9, -11.6, -7.8]}}}}, "simulated_growth": {"about": "Simulated every 25 °C. Growth is the metal's atoms a nm² in the last cycle, and counts from 0.15. It's unlimited, as in chemical vapour deposition, if it's over 30 or if a dose of the precursor by itself still deposits over a quarter as much after 200 to 1,900 s of it, on the shared steps, which lack any traps or routes that this cycle's add. That deposit may then still be changing, by tenfold or more. What one reactant deposits otherwise is named at about that share, and etching is a net loss of the metal. Such rates assume an endless supply of gas. Self-limited growth needn't be saturated, since the cycle may clear the residues that stop a reactant by itself. A window is where growth is self-limited, the metal's share of the deposit is within 9 at.% of the film's, the precursor doesn't go on depositing with its residues, and no foreign solid is named. One is named only if it's favoured at the end of every dose (in unlimited growth, of the precursor's), among the elements and the incomplete set of compounds, nearly all binary, that were calculated. The face also has to hold over one atom a nm² of each of its foreign elements, even if only in whole ligands, so a solid may be favoured within a window too. Of several, the one that gains most for each of its atoms is named, though another may be more stable. All four functionals put every checked deposition from a halide, a carbonyl or RuO4 too far uphill, by about half of its enthalpy's mean size, so a lack of growth, or etching, may be false even where they agree.", "doubt": "Up to 400 °C the film is etched as WF5 in only some functionals (350 to 400 °C in RPBE), so that may be their error.", "rev-vdW-DF2": {"outcomes": {"50 to 100 °C": "no growth of W", "125 to 400 °C": "no growth of W, with solid WC favoured", "425 to 600 °C": "no growth of W, with solid C favoured", "625 to 650 °C": "no growth of W, with solid WC favoured"}, "°C": [100, 150, 200, 250, 300, 350, 400], "W in a cycle": [0, 0, 0, 0, 0, 0, 0.1], "W from the precursor alone": [0, 0, 0, 0.028, 0.01, 0, 0], "still_changing_in_the_last_cycle": "350 and 400 °C", "at_400_°C_where_the_cycles_give_no_growth": {"left_on_each_nm2": {"C2*": 5.5, "F*": 1.0, "O*": 0.93, "C*": 0.13}, "most_limiting_step": "None was confirmed. Making CH3C(CH3)O* → CH3C(CH3)O(g) ten times faster both ways raises the growth a few cycles later from 0.0097 to 0.14, the most of 7 tried that pile up no residue, but that gain fades. Over the last 20 of 200 more cycles the mean growth is -1.8e-09 with that haste, and -1.4e-09 without. No other step was followed so long."}}, "r²SCAN+rVV10": {"outcomes": {"50 to 150 °C": "no growth of W", "175 to 325 °C": "no growth of W, with solid WC favoured", "350 to 500 °C": "no growth of W, with solid C favoured", "525 to 650 °C": "no growth of W"}, "°C": [100, 150, 200, 250, 300, 350, 400], "W in a cycle": [0, 0, 0, 0, 0, 0, 0], "W from the precursor alone": [0, 0, 0, 0, 0.016, 0, 0], "at_400_°C_where_the_cycles_give_no_growth": {"left_on_each_nm2": {"F*": 5.2, "C2*": 4.9}}}, "optB88-vdW": {"outcomes": {"50 to 75 °C": "no growth of W", "100 °C": "no growth of W, with solid WC favoured", "125 to 175 °C": "no growth of W, with solid C favoured", "200 to 250 °C": "no growth of W, with solid WC favoured", "275 to 300 °C": "no growth of W, with solid C favoured", "325 to 375 °C": "no growth of W, with solid WC favoured", "400 to 650 °C": "no growth of W, with solid C favoured"}, "°C": [100, 150, 200, 250, 300, 350, 400], "W in a cycle": [0, 0, 0, 0, 0, 0, 0], "W from the precursor alone": [0, 0, 0, 0.028, 0, 0, 0], "at_400_°C_where_the_cycles_give_no_growth": {"left_on_each_nm2": {"C2*": 5.8, "F*": 2.6}}}, "RPBE": {"outcomes": {"50 to 325 °C": "no growth of W", "350 to 375 °C": "etching", "400 to 650 °C": "etching, with solid WC favoured"}, "°C": [100, 150, 200, 250, 300, 350, 400], "W in a cycle": [0, 0, 0, 0, -0.028, -0.23, -0.7], "W from the precursor alone": [0, 0, 0.0093, 0.0079, -0.041, -0.28, -1.3], "still_changing_in_the_last_cycle": "375 °C", "at_325_°C_where_the_cycles_give_no_growth": {"left_on_each_nm2": {"F*": 6.8, "C2*": 0.93, "WF3*": 0.085}}}, "rev-vdW-DF2, if every adsorbate crowds every other": {"50 to 150 °C": "no growth of W", "175 to 300 °C": "no growth of W, with solid WC favoured", "325 °C": "no growth of W", "350 to 375 °C": "no growth of W, with solid WC favoured", "400 to 450 °C": "no growth of W, with solid C favoured", "475 °C": "no growth of W", "500 to 625 °C": "no growth of W, with solid C favoured", "650 °C": "no growth of W, with solid WC favoured"}, "rev-vdW-DF2, if a metal atom can join or leave the film with one halogen, as at a kink": {"50 to 175 °C": "no growth of W", "200 to 350 °C": "no growth of W, with solid WC favoured", "375 °C": "no growth of W, with solid C favoured", "400 to 650 °C": "no growth of W, with solid WC favoured"}}, "one_simulated_cycle": {"about": "Cycle 100 of rev-vdW-DF2's simulation at 400 °C, on each nm². Only the largest amounts are given.", "doses": [{"dose": "WF6", "gases_given_off_less_taken_up": {"WF6(g)": -0.44, "WOF4(g)": 0.17, "WF5(g)": 0.16}, "left_after_its_purge": {"F*": 5.8, "C2*": 4.1, "C*": 0.052}}, {"dose": "CH3CH(CH3)OH", "gases_given_off_less_taken_up": {"H2(g)": 96, "CH3CH(CH3)OH(g)": -95, "CH3C(CH3)O(g)": 94, "HF(g)": 4.7, "CH3C(CH2)OH(g)": 0.037}, "left_after_its_purge": {"C2*": 5.5, "F*": 1.0, "O*": 0.93, "C*": 0.13}}], "atoms_still_piling_up_in_each_cycle": {"C": 2.8, "O": 0.76}}, "simulated_window_up_to_400_°C": {"rev-vdW-DF2": "none", "r²SCAN+rVV10": "none", "optB88-vdW": "none", "RPBE": "none", "agreement": "No functional has one.", "rev-vdW-DF2, if every adsorbate crowds every other": "none", "rev-vdW-DF2, if a metal atom can join or leave the film with one halogen, as at a kink": "none"}}